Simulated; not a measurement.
{"formula": "V2NiRh5", "space_group": "I4/mmm", "property": "orbital make-up of the electronic states", "method": {"name": "r²SCAN, with Löwdin's projections of the states", "program": "our DFT code", "known_error": "In our tests on 61 crystals, our DFT code and VASP agreed within 0.05 eV on a centre and 1 point on a share nine times in ten, but another choice of orbitals often changes a share by 10 to 60% of itself, and typically moves a centre by 0.1 eV, or by 0.3 for an early metal's d and 0.7 for a metal's p."}, "notes": ["Our DFT code projects the states on free atoms' orbitals, made orthogonal by Löwdin's method, and our own script averages over energy, so counts and shares are approximate.", "A shell's centre is the mean energy of the middle 80% of its filled states, over all its element's atoms, and its marks are the means around their 10% and 90% points. Its count includes its share of the bonds, so a formally empty shell has one too.", "Energies are from the Fermi level, and states are counted down to −12 eV, or −17 for V 3d. A shell may have gaps between its marks, so its centre is a mean and needn't be a level. Weight in a distant band can pull a mark far out, and the centre too.", "Densities of states are of both spins, and are converged to about 5%, except beside narrow peaks and in dips. Those at the Fermi level are averaged over about 0.1 eV, so beside a steep edge they take in its tail.", "The rest of the states lies in shells that aren't named, such as most elements' outer s, or in no orbital, as between the atoms. Most metals' empty p shells aren't projected on, so their neighbours' counts and shares take in part of that weight.", "The remaining notes are on the crystal's structure and ground state.", "r²SCAN can give a metal moments that are too large, or that the real one lacks, and can choose the wrong order."], "structure": {"cell": {"a": 5.338, "c": 7.356}, "sites": [["V", "4c", 0, 0.5, 0], ["Ni", "2a", 0, 0, 0], ["Rh", "2b", 0, 0, 0.5], ["Rh", "8f", 0.25, 0.25, 0.25]], "relaxed_in": "r²SCAN", "starting_structure": "a calculated one from the Alexandria database"}, "values": {"filled_shells": {"V 3d": {"electrons_per_atom": 3.8, "centre_eV": -2.54, "lower_mark_eV": -5.1, "upper_mark_eV": -0.6}, "Ni 3d": {"electrons_per_atom": 8.7, "centre_eV": -2.17, "lower_mark_eV": -4.1, "upper_mark_eV": -0.8}, "Rh 4d": {"electrons_per_atom": 8.2, "centre_eV": -3.26, "lower_mark_eV": -5.4, "upper_mark_eV": -1.0}}, "states_at_the_fermi_level_per_eV_per_atom": 0.59, "mean_states_per_eV_per_atom_in_ranges_from_the_fermi_level": {"−1.5 to 0 eV": 1.11, "−0.3 to 0 eV": 0.66, "0 to 0.3 eV": 0.7, "0 to 1.5 eV": 1.35}, "shares_at_the_fermi_level_percent": {"Rh 4d": 54, "V 3d": 24, "Ni 3d": 14, "the rest": 8}, "states_at_the_fermi_level_per_eV_per_atom_of_its_element": {"V 3d": 0.57, "Ni 3d": 0.68, "Rh 4d": 0.51}}, "ground_state": {"method": "r²SCAN", "program": "our DFT code", "energy_above_hull_meV_per_atom": 26, "magnetic_order": "ferromagnetic"}, "notes_on_the_results": {"notes": ["Within 1.5 eV of the Fermi level the density of states, per eV and atom and averaged over about 0.1 eV, is highest (1.98) at +0.75 eV. Within 1.5 eV of the Fermi level it is lowest (0.59) at −0.05 eV."]}, "run_times": {"this_property": ["Our DFT code, r²SCAN single point with density of states (8 atoms, 10×10×10 k-mesh, 17×17×17 k-mesh for the density of states, spin-polarised): 61 s on 16 vCPUs (AMD EPYC)."]}}